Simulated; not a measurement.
{"formula": "Ba2TmNbO6", "space_group": "Fm-3m", "property": "point defect", "of": {"defect": "K on Ba's site"}, "method": {"name": "DD-RSH-CAM supercell at one k-point, with the atoms held where r²SCAN left them after a search in PBEsol, and corrected for its size", "program": "VASP 6.6.1, with our DFT code for the band gap and the permittivities, and pydefect 0.10.1 for the correction", "known_error": "Four deep acceptors' levels were 0.4 to 1.2 eV deeper than measured."}, "notes": ["Charges from +1 to −1 were calculated, in a supercell of 60 atoms whose images lie 10.3 Å apart. There, at one mean-value k-point, away from Γ, VASP relaxed nine defect structures with PBEsol, and then, with r²SCAN, the best at each charge that the defect held. A relaxation stops, often at its first step in the second functional, once it is predicted to gain under 4 meV more in the first or 8 meV in the second, and that gain is counted. One that runs out of steps may have up to 50 meV left. The size correction (after Kumagai and Oba) uses a static permittivity of 45.", "This K has no valence electron left to give once the defect's charge is −1, so at +1 the further holes are on the host's atoms. Only the nearest neighbours are listed, so longer bonds may be left out.", "The remaining notes are on the crystal's structure and ground state.", "Tm is calculated as trivalent, with its 4f electrons held in the core, so their moment and levels are left out. Its PAW file is pslibrary's, regenerated with an added f projector that was set by agreement with VASP.", "Tm's empty 4f level may really lie below the conduction band, and narrow the gap.", "The gap in r²SCAN is usually too narrow, unless a real 4f level lies inside it."], "caution": "Some of these results are doubtful; see the notes after them.", "structure": {"cell": {"a": 8.396}, "sites": [["Ba", "8c", 0.25, 0.25, 0.25], ["Tm", "4a", 0, 0, 0], ["Nb", "4b", 0.5, 0.5, 0.5], ["O", "24e", 0.2622, 0, 0]], "relaxed_in": "r²SCAN", "starting_structure": "a calculated one from the Materials Project"}, "values": {"host_band_gap_eV": 5.62, "stable_charges": [1, -1], "further_charges_may_be_stable": true, "transition_levels": [{"charges": "+1/-1", "above_valence_band_eV": 1.29, "below_conduction_band_eV": 4.33}]}, "ground_state": {"method": "r²SCAN", "program": "our DFT code", "energy_above_hull_meV_per_atom": 0, "magnetic_order_without_4f_moments": "none"}, "notes_on_the_results": {"notes": ["VASP then ran DD-RSH-CAM on three of the defect's structures and on the perfect cell, with the atoms held. Those are the states that were stable in r²SCAN or might become so, and the hybrid hasn't tested any other charge. The valence-band top is the perfect cell's highest level, moved by r²SCAN's step from its k-point to the true top, and the gap of 5.6 eV is DD-RSH-CAM's by our DFT code. The 4f electrons of Tm are held in the core, so any band edge, level or trapping that they would bring is left out. DD-RSH-CAM's share of exact exchange falls from 100% at short range to 22% at long range, which is the inverse of the crystal's electronic permittivity, and is half way between at 0.3 Å. Where a band edge is made of d levels whose shell isn't full, DD-RSH-CAM's gap can be far too wide: by 1 to 3 eV in the monoxides from MnO to NiO (Liu et al., 2020, J. Phys.: Condens. Matter 32, 015502). In our tests it is 0.7 eV too wide in TiO₂, whose shell is empty, and in LiCoO₂, whose cobalt has no moment, it is 6.5 eV where HSE06 gives 4.2.", "As the Fermi level rises through the gap, the defect's charge goes from +1 to −1. (+1/−1) lies 1.29 eV above the valence-band top and 4.33 eV below the conduction-band bottom. It takes more than one electron at once, but there the charge 0 lies 0.05 eV higher, so near that a negative U isn't shown.", "Counting from the valence-band top, the study from r²SCAN's energies, in HSE06's gap of 4.5 eV, has (+1/0) unsettled at 0.25 eV; (0/−1) at 0.62 eV. That puts (0/−1) 3.88 eV below HSE06's conduction-band bottom. That study's energy at a charge of 0 isn't plain r²SCAN's, whose self-interaction tends to spread a carrier. The trapped hole's energy is taken from its orbital, as calculated in the same structure without that carrier.", "At a charge of −1, it has 12 O at 3.01 to 3.05 Å, 4 Tm at 3.61 Å and 4 Nb at 3.62 Å, where Ba had 12 O at 2.97 Å, 4 Tm at 3.64 Å and 4 Nb at 3.64 Å. At a charge of +1, it has 12 O at 2.66 to 3.22 Å, where Ba had 12 O at 2.97 Å, and 2 O atoms have moved 0.7 to 0.8 Å towards the defect's site, and two O have formed a bond of 1.52 Å.", "At a charge of +1, DD-RSH-CAM leaves a force of 0.9 eV/Å, net of any in the perfect cell, on an atom, so that state might gain up to some tenths of an eV by relaxing. With self-interaction taken out, the study in r²SCAN traps a hole 0.62 eV from the valence-band top, at a charge of 0. Methods can differ by half an eV or more on such a carrier, even on one structure.", "Another form of this crystal is 1 meV per atom lower, so this one may be unstable to a distortion that this supercell can't hold."]}, "run_times": {"this_property": ["Our DFT code, r²SCAN DFPT permittivity and Born charges with their ground state (10 atoms, 4×4×4 k-mesh, 4×4×4 k-mesh for the field's response in a reduced basis, 8×8×8 k-mesh for the sum of the electric susceptibility): 90 s on 4 vCPUs (AMD EPYC).", "Our DFT code, RPA@r²SCAN dielectric matrix at one q-point with its ground state (10 atoms, 4 k-points, 1,328 empty bands, 150 eV screening cutoff): 17 s on 16 vCPUs (Intel Xeon).", "Our DFT code, DD-RSH-CAM single point (10 atoms, 4×4×4 k-mesh): 15 s on 16 vCPUs (AMD EPYC).", "Our DFT code, r²SCAN single point (10 atoms, 4×4×4 k-mesh): 6 s on 4 vCPUs (AMD EPYC).", "Our DFT code, HSE06 single point (10 atoms, 4×4×4 k-mesh): 11 s on 16 vCPUs (AMD EPYC).", "Our DFT code, r²SCAN single point with band energies (10 atoms, 5×5×5 k-mesh, bands at 4 k-points): 5 s on 4 vCPUs (AMD EPYC).", "Our DFT code, r²SCAN DFPT Γ-point phonons, permittivity and Born charges with their ground state (10 atoms, 4×4×4 k-mesh, 4×4×4 k-mesh for the field's response in a reduced basis, 8×8×8 k-mesh for the sum of the electric susceptibility): 3.4 min on 4 vCPUs (AMD EPYC).", "pydefect, finite-size charge corrections, 17 runs: 2 to 3 s each on 4 vCPUs (AMD EPYC), summing to 47 s.", "Its runs, timed or not, include those on the perfect crystal, and the semilocal search for the defect's structures."]}}